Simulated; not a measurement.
{"formula": "CuTa2O6", "space_group": "P-1", "property": "orbital make-up of the electronic states", "method": {"name": "r²SCAN+U (U = 3 eV on Cu), with Löwdin's projections of the states", "program": "our DFT code", "known_error": "In our tests on eleven compounds of Cr to Ni, VASP's U, which acts on other orbitals than our DFT code's, gave the d states 1 to 9 points more of the valence edge, in one made the lowest empty state another band's, and moved the d states' centre up by up to 0.4 eV and the anion's p down by up to 0.6 in the five where those were compared, while another choice of orbitals often changes a share by 10 to 60% of itself."}, "notes": ["Our DFT code projects the states on free atoms' orbitals, made orthogonal by Löwdin's method, and our own script averages over energy, so counts and shares are approximate.", "A shell's centre is the mean energy of the middle 80% of its filled states, over all its element's atoms, and its marks are the means around their 10% and 90% points. Its count includes its share of the bonds, so a formally empty shell has one too.", "What a shell has below the lowest energy that is counted, as in the 2s bands of N, O and F, is left out, so its count can be short.", "Energies are from the valence-band top, and states are counted down to −12 eV. A shell may have gaps between its marks, so its centre is a mean and needn't be a level. Weight in a distant band can pull a mark far out, and the centre too.", "The U lowers the filled states of the shell that it acts on and raises the empty ones, so these figures depend on its size.", "The shares of the highest filled and the lowest empty state are means over any states that are degenerate with them. Those within 0.3 eV can differ, since a flatter band nearby can outweigh that state.", "The rest of the states lies in shells that aren't named, such as most elements' outer s, or in no orbital, as between the atoms. Most metals' empty p shells aren't projected on, so their neighbours' counts and shares take in part of that weight.", "These states are calculated without spin–orbit coupling, which would split Ta 5d.", "The remaining notes are on the crystal's structure and ground state.", "In our tests on ten oxides and oxychlorides of divalent Cu, the gap in r²SCAN with a U missed measured ones by 0.4 eV on average, and was from 1.0 too narrow to 0.4 too wide.", "r²SCAN+U can choose the wrong magnetic order, or give one to a crystal that really has none."], "caution": "The crystal's structure or ground state is in some doubt; see the notes after the results.", "structure": {"cell": {"a": 3.845, "b": 5.161, "c": 6.453, "alpha": 67.74, "beta": 79.21, "gamma": 70.97}, "sites": [["Cu", "1a", 0, 0, 0], ["Ta", "2i", 0.1681, 0.276, 0.3624], ["O", "2i", 0.014, 0.6823, 0.2952], ["O", "2i", 0.2452, 0.2036, 0.1026], ["O", "2i", 0.3133, 0.8224, 0.5724]], "relaxed_in": "r²SCAN+U (U = 3 eV on Cu)", "starting_structure": "a calculated one from the Open Quantum Materials Database"}, "values": {"filled_shells": {"Cu 3d": {"electrons_per_atom": 9.2, "centre_eV": -3.08, "lower_mark_eV": -5.1, "upper_mark_eV": -1.3}, "Ta 5d": {"electrons_per_atom": 2.4, "centre_eV": -3.9, "lower_mark_eV": -5.7, "upper_mark_eV": -1.4}, "O 2p": {"electrons_per_atom": 4.9, "centre_eV": -2.75, "lower_mark_eV": -5.4, "upper_mark_eV": -0.8}}, "shares_within_0.3_eV_of_the_valence_band_top_percent": {"O 2p": 76, "Cu 3d": 17, "Ta 5d": 3, "the rest": 4}, "shares_within_0.3_eV_of_the_conduction_band_bottom_percent": {"Cu 3d": 65, "O 2p": 20, "Ta 5d": 10, "the rest": 6}, "shares_of_the_highest_filled_state_percent": {"O 2p": 79, "Cu 3d": 16, "Ta 5d": 1, "the rest": 3}, "shares_of_the_lowest_empty_state_percent": {"Cu 3d": 65, "O 2p": 16, "Ta 5d": 13, "the rest": 6}}, "ground_state": {"method": "r²SCAN+U", "program": "our DFT code", "energy_above_hull_meV_per_atom": 60, "magnetic_order": "antiferromagnetic"}, "notes_on_the_results": {"notes": ["The remaining notes are on the crystal's structure and ground state.", "The crystal lies 60 meV per atom above another structure of this formula, one from OQMD in space group Pmmm.", "The electrons with a U may settle in several states, and this is the lowest that a search found in this cell."]}, "run_times": {"this_property": ["Our DFT code, r²SCAN+U single point with density of states (18 atoms, 80 k-points, 972-point k-mesh for the density of states, spin-polarised): 88 s on 16 vCPUs (AMD EPYC)."]}}